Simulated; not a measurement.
{"formula": "RbKNa2Se2", "space_group": "P4mm", "property": "band gap", "method": {"name": "HSE06, without phonons or spin–orbit coupling, but for the values that name the coupling", "program": "dft", "known_error": "In our tests on 150 semiconductors to which it gave 1 to 4 eV, HSE06 missed the measured gap by 0.3 eV on average, and was up to about 1 eV too narrow in ionic ones."}, "notes": ["The change that spin–orbit coupling makes to the gap is from HSE06 made self-consistent with it.", "In our tests on 16 gaps under 4 eV, HSE06 with the coupling was 0.2 eV narrower than measured on average, and it can be 1 eV narrower in an ionic crystal."], "structure": {"cell": {"a": 4.776, "c": 7.732}, "sites": [["Rb", "1a", 0, 0, 0], ["K", "1b", 0.5, 0.5, 0.2994], ["Na", "2c", 0.5, 0, 0.6495], ["Se", "1a", 0, 0, 0.4359], ["Se", "1b", 0.5, 0.5, 0.8644]], "relaxed_in": "r²SCAN+rVV10", "starting_structure": "a calculated one from the Open Quantum Materials Database"}, "values": {"band_gap_eV": 2.99, "gap_type": "indirect", "valence_top_at": "Z", "conduction_bottom_at": "Γ", "least_direct_gap_eV": 3.03, "least_direct_gap_at": "Γ", "band_gap_with_spin_orbit_eV": 2.86, "least_direct_gap_with_spin_orbit_eV": 2.91}, "ground_state": {"method": "r²SCAN+rVV10", "program": "dft", "energy_above_hull_meV_per_atom": 9, "band_gap_eV": 2.59, "magnetic_order": "none"}, "run_times": {"this_property": ["HSE06 single point with band energies (6 atoms, 75 k-points, bands at 4 k-points): 16 s on 16 vCPUs (Intel Xeon).", "r²SCAN+SOC single point with band energies (6 atoms, 36 k-points, with a search for the band edges over many further k-points): 7 s on 16 vCPUs (Intel Xeon).", "HSE06+SOC single point with band energies (6 atoms, 75 k-points, bands at 1 k-point): 2.1 min on 16 vCPUs (Intel Xeon).", "r²SCAN single point, 2 runs (6 atoms): 5 s (75 k-points) and 7 s (216 k-points) on 4 vCPUs.", "r²SCAN single point with band energies, 2 runs (6 atoms, 75 k-points): 9 s (bands at 11 k-points) and 27 s (bands at 59 k-points) on 4 vCPUs (Intel Xeon).", "Together these used 43 vCPU-minutes."]}}